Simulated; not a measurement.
{"formula": "La4RuGe", "space_group": "C2/c", "property": "magnetic moments under pressure", "method": {"name": "r²SCAN, from cells of slightly less and more volume with the shape and atoms relaxed, at 0 K", "program": "dft", "known_error": "In our tests of r²SCAN on three strongly magnetic metals, the net moment's fall with pressure was within 12% of the measured one in two of them, but three times too small in YFe₂, and in 29 crystals whose d ln m/d ln V was 1 or more, another meta-GGA found no magnetic order in half, and typically differed by a factor of two in the rest."}, "caution": "The crystal's structure or ground state is in some doubt; see the notes after the results.", "values": {"log_moment_slope_with_log_volume": 4.77, "hydrostatic_bulk_modulus_GPa": 33.7}, "structure": {"cell": {"a": 9.106, "b": 14.188, "c": 6.461, "beta": 121.23}, "sites": [["La", "8f", 0.1205, 0.1856, 0.0816], ["La", "8f", 0.2203, 0.4371, 0.3189], ["Ru", "4e", 0, 0.0063, 0.25], ["Ge", "4e", 0, 0.6247, 0.25]], "relaxed_in": "r²SCAN", "starting_structure": "a calculated one from the Alexandria database"}, "ground_state": {"method": "r²SCAN", "program": "dft", "energy_above_hull_meV_per_atom": 73, "magnetic_order": "ferromagnetic", "kind_of_order_is_decided_in_this_method": false}, "notes_on_the_results": {"notes": ["With 2% less and more volume (steps of 0.02 in ln V), and the shape and atoms relaxed, in the same magnetic order, the pressure changes by +0.68 and −0.66 GPa, which is a bulk modulus of 33.7 GPa. Each 1% of volume changes a by 0.30%, b by 0.43% and c by 0.41%, and the angles too.", "The integral of the spin density's size, which is 0.16 μB per atom, changes by −11.02% when squeezed and by +8.05% when stretched, so d ln m/d ln V is 4.77. The net moment changes by −0.067 and +0.067 μB per formula unit.", "The remaining notes are on the crystal's structure and ground state.", "The magnetic order is undecided, since a rougher run with opposed spins, which are slight within the atomic spheres, ended near or below parallel spins and wasn't followed up. DFT often gives a metal weak moments that the real one lacks, so this one's may not be real."]}, "run_times": {"this_property": ["r²SCAN relaxation in a fixed cell, 9 runs (12 atoms, 240 k-points, spin-polarised): from 2.6 min (2 steps) to 8.3 min (5 steps) on 16 vCPUs (Intel Xeon), summing to 40 min."]}}